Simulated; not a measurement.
{"formula": "La5Fe2Al3", "space_group": "Cmcm", "property": "magnetic ground state among collinear orders", "method": {"name": "r²SCAN", "program": "dft", "known_error": "On metals of V to Ni other than oxides and halides in our tests, it told rightly whether a magnet has a net moment or is an antiferromagnet in 82 of 96, made strong magnets' net moments 14% too large on average, and gave moments to 13 of 22 that have no magnetic order. Its competing phases and elements may have used any of our builds. Put on one zero, their energies agreed within 0.13 meV per atom in nine of ten, but about one magnetic run in fifty ended in another state."}, "notes": ["The moments are spins alone, and a site's is that within a sphere whose radius is about 0.4 of its atom's shortest bond.", "r²SCAN puts the magnetic metals Cr, Fe and Co too low in energy beside many of their compounds, so one that has been made can seem unstable, most of all where that element is among its competing phases.", "Plain r²SCAN's moments in the antiferromagnetic metals that we tested were about right where the measured ones are large, but 1 to 2 μB too high where those are about 2 μB or less. Plain r²SCAN also gives moments, small or large, to many metals that have no magnetic order."], "caution": "Some of these results are doubtful; see the notes after them.", "values": {"magnetic_order": "antiferromagnetic", "kind_of_order_is_decided_in_this_method": true, "net_moment_μB_per_formula_unit": 0.0, "site_moments_μB": {"Fe": [2.43, -2.43]}, "list_of_orders": [{"order": "parallel spins", "energy_meV_per_magnetic_atom": 0}, {"order": "spins opposed in none of the Fe–Fe pairs at 2.41 Å, none at 3.94 Å, none at 5.14 Å and all at 7.54 Å", "energy_meV_per_magnetic_atom": 5.1}, {"order": "spins opposed in none of the Fe–Fe pairs at 2.41 Å, none at 3.94 Å, all at 5.14 Å and half at 7.54 Å", "energy_meV_per_magnetic_atom": 14.9}, {"order": "spins opposed in none of the Fe–Fe pairs at 2.41 Å, all at 3.94 Å, none at 5.14 Å and none at 7.54 Å", "energy_meV_per_magnetic_atom": 17.0}, {"order": "the ground state's order (spins opposed in none of the Fe–Fe pairs at 2.41 Å, all at 3.94 Å, all at 5.14 Å and half at 7.54 Å)", "energy_meV_per_magnetic_atom": 18.8}, {"order": "spins opposed in all of the Fe–Fe pairs at 2.41 Å, all at 3.94 Å, all at 5.14 Å and all at 7.54 Å", "energy_meV_per_magnetic_atom": 132}]}, "structure": {"cell": {"a": 14.574, "b": 6.965, "c": 10.474}, "sites": [["La", "4c", 0, 0.1361, 0.25], ["La", "8e", 0.3773, 0, 0], ["La", "8g", 0.2146, 0.747, 0.25], ["Fe", "8f", 0, 0.1511, 0.5505], ["Al", "4c", 0, 0.6402, 0.25], ["Al", "8e", 0.1536, 0, 0]], "relaxed_in": "r²SCAN", "starting_structure": "a guess, made by putting other elements into another crystal's structure, and relaxing or resizing it with learned potentials"}, "ground_state": {"method": "r²SCAN", "program": "dft", "energy_above_hull_meV_per_atom": 97}, "notes_on_the_results": {"notes": ["By their coarse meshes of k-points, the list's energies can be several meV off.", "Spins are parallel out to 2.35 Å, and opposed in all of the Fe–Fe pairs at 4.18 Å and in all at 4.97 Å.", "This is the lowest state found from 14 collinear starts. The list's distances and energies, per Fe, are from rougher runs with fewer k-points, on the structure relaxed from parallel spins. With the two compared states relaxed and with the full k-points, this state lies 5.4 meV per Fe below parallel spins. The list leaves out further states, from +19.7 up.", "In its magnetic order, a distortion strains the crystal by up to 0.3% and shifts atoms by up to 0.03 Å, which is averaged out in the structure that is given."]}}